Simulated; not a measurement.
{"formula": "Sc4CTe2Se", "space_group": "P2/m", "property": "relaxed structure and formation energy", "method": {"name": "r²SCAN", "program": "dft", "known_error": "On compounds other than oxides and halides in our tests, it missed measured formation enthalpies by 0.06 eV per atom and volumes by 1.6% on average. Its competing phases and elements may have used any of our builds. Put on one zero, their energies agreed within 0.13 meV per atom in nine of ten, but about one magnetic run in fifty ended in another state."}, "notes": ["A learned potential took the relaxation's first steps, and DFT finished it. No distortion of lower symmetry was looked for, except any that an order of spins or orbitals brings, so the crystal may be unstable against one.", "The values with spin–orbit coupling rest on a further run, with no atom moved. All the others leave it out.", "The hull is built from a list of measured and predicted phases of these elements, in the same method. Most of those were relaxed by a learned potential and then loosely by DFT, which in a few left the potential's cell as it was.", "In our tests the cohesive energies of 22 transition metals missed by 0.4 eV per atom on average, and a compound carries its elements' errors in proportion.", "The states at the Fermi level are averaged over about 0.1 eV.", "A label such as Sc1 counts that element's sites, in the structure's order.", "Our list of phases has no other structure of this formula, so none was compared."], "values": {"formation_energy_eV_per_atom": -1.311, "energy_above_hull_meV_per_atom": 53, "cohesive_energy_eV_per_atom": 5.16, "band_gap_eV": 0.0, "states_at_fermi_level_per_eV_per_atom": 0.39, "unenhanced_sommerfeld_coefficient_mJ_per_K2_per_mol_of_atoms": 0.92, "density_g_per_cm3": 5.27, "volume_Å3_per_atom": 20.72, "magnetic_order": "none", "formation_energy_with_spin_orbit_eV_per_atom": -1.306, "band_gap_with_spin_orbit_eV": 0.0, "states_at_fermi_level_with_spin_orbit_per_eV_per_atom": 0.39, "dimensions_of_bonding": 3, "is_polar": false, "nearest_neighbours_Å": {"Sc–C": 2.3, "Sc–Se": 2.69, "Sc–Te": 2.86}, "neighbours": {"Sc1": "1 C at 2.30 Å, 2 Se at 2.69 Å, 3 Te (2 at 2.87 and 1 at 3.23 Å) and 4 Sc (2 at 3.30 and 2 at 3.40 Å) [ScCSe₂Te₃ octahedron, uneven bonds, angles 78 to 100°]", "Sc2": "2 C at 2.44 Å (101° apart), 1 Se at 2.74 Å, 3 Te (1 at 2.86 and 2 at 3.08 Å) and 5 Sc (1 at 3.08, 2 at 3.30 and 2 at 3.40 Å) [ScC₂SeTe₃ octahedron, angles 75 to 101°]", "C": "6 Sc (2 at 2.30 and 4 at 2.44 Å)", "Te1": "6 Sc (2 at 2.86 and 4 at 2.87 Å)", "Te2": "6 Sc (4 at 3.08 and 2 at 3.23 Å)", "Se": "6 Sc (4 at 2.69 and 2 at 2.74 Å)"}, "lowest_mixture_of_other_formulas": [{"formula": "ScTe", "space_group": "P6_3/mmc", "share_of_atoms": 0.5, "formation_energy_eV_per_atom": -1.342, "structure_is_from": "the Materials Project"}, {"formula": "Sc2CSe", "space_group": "P6_3/mmc", "share_of_atoms": 0.5, "formation_energy_eV_per_atom": -1.387, "structure_is_from": "OQMD"}], "energy_above_that_mixture_meV_per_atom": 53}, "structure": {"cell": {"a": 6.697, "b": 3.771, "c": 6.918, "beta": 108.47}, "sites": [["Sc", "2m", 0.2224, 0, 0.8052], ["Sc", "2n", 0.1982, 0.5, 0.1895], ["C", "1a", 0, 0, 0], ["Te", "1f", 0, 0.5, 0.5], ["Te", "1g", 0.5, 0, 0.5], ["Se", "1e", 0.5, 0.5, 0]], "relaxed_in": "r²SCAN", "before_relaxation": {"source": "a calculated one from the Alexandria database", "space_group": "P2/m", "cell": {"a": 6.71, "b": 3.767, "c": 6.948, "beta": 108.33}, "sites": [["Sc", "2m", 0.2224, 0, 0.8053], ["Sc", "2n", 0.1979, 0.5, 0.1889], ["C", "1a", 0, 0, 0], ["Te", "1f", 0, 0.5, 0.5], ["Te", "1g", 0.5, 0, 0.5], ["Se", "1e", 0.5, 0.5, 0]]}}, "notes_on_the_results": {"notes": ["Through its 1 C, 3 Te and 2 Se, Sc1 shares edges with 12 Sc, and corners with 6 Sc (Sc–C/Se/Te–Sc 180°). Through its 2 C, 3 Te and 1 Se, Sc2 shares edges with 12 Sc, and corners with 6 Sc (Sc–C/Se/Te–Sc 180°).", "The formation energy is relative to hcp Sc (ferromagnetic in r²SCAN, unlike the real metal; the moments lower that metal by about 40 meV per Sc atom), graphite, trigonal Te and trigonal Se.", "No lower state came from starting with parallel spins."]}, "run_times": {"relaxation_and_ground_state": ["The learned potential PET-MAD, first guess at the structure, which DFT may not use (8 atoms): 13 s on 4 vCPUs (AMD EPYC).", "r²SCAN single point, 4 runs (8 atoms): from 12 s (200 k-points, light settings) to 22 s (200 k-points, spin-polarised, light settings) on 4 vCPUs (AMD EPYC), summing to 68 s.", "r²SCAN single point (8 atoms, 560 k-points): 11 s on 16 vCPUs (AMD EPYC).", "r²SCAN relaxation (8 atoms, 240 k-points, 6 steps): 13 s on 16 vCPUs (Intel Xeon).", "r²SCAN single point with band energies (8 atoms, 280 k-points, bands at 384 k-points): 14 s on 16 vCPUs (AMD EPYC).", "r²SCAN single point with density of states (8 atoms, 128 k-points, 1,024-point k-mesh for the density of states): 12 s on 16 vCPUs (AMD EPYC).", "r²SCAN+SOC single point with density of states (8 atoms, 128 k-points, 1,024-point k-mesh for the density of states): 35 s on 16 vCPUs (AMD EPYC).", "Together these used 28 vCPU-minutes."]}}